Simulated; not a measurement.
{"formula": "Ca2In", "space_group": "Pnma", "property": "orbital make-up of the electronic states", "method": {"name": "r²SCAN, with Löwdin's projections of the states", "program": "our DFT code", "known_error": "In our tests on 61 crystals, our DFT code and VASP agreed within 0.05 eV on a centre and 1 point on a share nine times in ten, but another choice of orbitals often changes a share by 10 to 60% of itself, and typically moves a centre by 0.1 eV, or by 0.3 for an early metal's d and 0.7 for a metal's p."}, "notes": ["Our DFT code projects the states on free atoms' orbitals, made orthogonal by Löwdin's method, and our own script averages over energy, so counts and shares are approximate.", "A shell's centre is the mean energy of the middle 80% of its filled states, over all its element's atoms, and its marks are the means around their 10% and 90% points. Its count includes its share of the bonds, so a formally empty shell has one too.", "Energies are from the Fermi level, and states are counted down to −17 eV. A shell may have gaps between its marks, so its centre is a mean and needn't be a level. Weight in a distant band can pull a mark far out, and the centre too.", "Densities of states are of both spins, and are converged to about 5%, except beside narrow peaks and in dips. Those at the Fermi level are averaged over about 0.1 eV, so beside a steep edge they take in its tail.", "The rest of the states lies in shells that aren't named, such as most elements' outer s, or in no orbital, as between the atoms. Most metals' empty p shells aren't projected on, so their neighbours' counts and shares take in part of that weight.", "The empty d shell of Ca is projected on for the shares, and not for the counts.", "The d shell of Ca is wide enough to take in part of the neighbours' states, so its weight at the Fermi level can be too high.", "These states are calculated without spin–orbit coupling, which would split In 5p."], "caution": "The crystal's structure or ground state is in some doubt; see the notes after the results.", "values": {"filled_shells": {"In 5s": {"electrons_per_atom": 1.6, "centre_eV": -5.15, "lower_mark_eV": -5.8, "upper_mark_eV": -3.0}, "In 5p": {"electrons_per_atom": 3.5, "centre_eV": -1.01, "lower_mark_eV": -2.3, "upper_mark_eV": -0.2}}, "states_at_the_fermi_level_per_eV_per_atom": 0.65, "mean_states_per_eV_per_atom_in_ranges_from_the_fermi_level": {"−1.5 to 0 eV": 0.74, "−0.3 to 0 eV": 0.98, "0 to 0.3 eV": 0.55, "0 to 1.5 eV": 0.54}, "shares_at_the_fermi_level_percent": {"In 5p": 49, "Ca 3d": 45, "the rest": 6}, "states_at_the_fermi_level_per_eV_per_atom_of_its_element": {"Ca 3d": 0.44, "In 5s": 0.006, "In 5p": 0.97}}, "structure": {"cell": {"a": 7.24, "b": 5.366, "c": 9.914}, "sites": [["Ca", "4c", 0.0332, 0.25, 0.2008], ["Ca", "4c", 0.1734, 0.25, 0.5663], ["In", "4c", 0.2259, 0.25, 0.8888]], "relaxed_in": "r²SCAN", "starting_structure": "a measured one from the Crystallography Open Database"}, "ground_state": {"method": "r²SCAN", "program": "our DFT code", "energy_above_hull_meV_per_atom": 0, "magnetic_order": "none"}, "notes_on_the_results": {"notes": ["Within 1.5 eV of the Fermi level the density of states, per eV and atom and averaged over about 0.1 eV, is highest (1.09) at −0.15 eV. It stays above half of that from −1.08 to +0.42 eV. Within 1.5 eV of the Fermi level it is lowest (0.21) at +0.75 eV.", "The remaining notes are on the crystal's structure and ground state.", "Learned potentials relaxed some other structures of this formula and put them higher, and DFT didn't calculate them, so one may still be lower."]}, "run_times": {"this_property": ["Our DFT code, r²SCAN single point with density of states, 2 runs (12 atoms, 140 k-points, 756-point k-mesh for the density of states): 18 s each on 16 vCPUs (AMD EPYC).", "Of these, the runs added for the analysis of the shells used 4.8 vCPU-minutes.", "Of these, the runs added for the analysis of the Fermi level used 4.8 vCPU-minutes."]}}